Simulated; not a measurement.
{"formula": "Ta2VO6", "space_group": "C2/m", "property": "band gap", "method": {"name": "HSE06, without phonons or spin–orbit coupling, but for the values that name the coupling", "program": "dft", "known_error": "In our tests on seven magnetic oxides of Ti or V, HSE06's gap was 0.9 to 2.2 eV wider than the measured one."}, "notes": ["Whether the gap is direct is judged in the zone of the magnetic cell, which is twice as large as the crystal's primitive cell and folds its bands.", "Excitations within a partly filled d shell can absorb light far below this gap.", "That is with the moments along c, and is only an estimate, since a magnet's band edges may be other states in the two methods.", "The remaining notes are on the crystal's structure and ground state.", "r²SCAN+U can choose the wrong magnetic order, or give one to a crystal that really has none."], "caution": "The crystal's structure or ground state is in some doubt; see the notes after the results.", "structure": {"cell": {"a": 9.879, "b": 3.739, "c": 6.822, "beta": 116.26}, "sites": [["Ta", "4i", 0.1814, 0, 0.6399], ["V", "2a", 0, 0, 0], ["O", "4i", 0.0158, 0, 0.7009], ["O", "4i", 0.3032, 0, 0.4352], ["O", "4i", 0.3497, 0, 0.9013]], "relaxed_in": "r²SCAN+U (U = 1 eV on V)", "starting_structure": "a calculated one from the Open Quantum Materials Database"}, "values": {"band_gap_eV": 2.55, "gap_type": "indirect, but nearly direct", "least_direct_gap_eV": 2.57, "band_gap_with_spin_orbit_eV": 2.54, "sizes_of_the_largest_moments_within_atomic_spheres_μB": {"V": 2.27}}, "ground_state": {"method": "r²SCAN+U", "program": "dft", "energy_above_hull_meV_per_atom": 91, "band_gap_eV": 1.66, "band_gap_with_spin_orbit_eV": 1.65, "magnetic_order": "antiferromagnetic"}, "notes_on_the_results": {"notes": ["The gap with spin–orbit coupling is HSE06's, less the 0.01 eV that the coupling takes from the gap in r²SCAN+U on this structure.", "The remaining notes are on the crystal's structure and ground state.", "The crystal lies 91 meV per atom above another structure of this formula, a measured one (COD 1001151) in space group P4_2/mnm."]}, "run_times": {"this_property": ["HSE06 single point with band energies (18 atoms, 36 k-points, bands at 7 k-points, spin-polarised): 42 s on 16 vCPUs (AMD EPYC)."]}}